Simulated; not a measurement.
{"formula": "BaAuGe", "space_group": "P-6m2", "property": "orbital make-up of the electronic states", "method": {"name": "r²SCAN, with Löwdin's projections of the states", "program": "our DFT code", "known_error": "In our tests on 61 crystals, our DFT code and VASP agreed within 0.05 eV on a centre and 1 point on a share nine times in ten, but another choice of orbitals often changes a share by 10 to 60% of itself, and typically moves a centre by 0.1 eV, or by 0.3 for an early metal's d and 0.7 for a metal's p."}, "notes": ["Our DFT code projects the states on free atoms' orbitals, made orthogonal by Löwdin's method, and our own script averages over energy, so counts and shares are approximate.", "A shell's centre is the mean energy of the middle 80% of its filled states, over all its element's atoms, and its marks are the means around their 10% and 90% points. Its count includes its share of the bonds, so a formally empty shell has one too.", "Energies are from the Fermi level, and states are counted down to −12 eV, or −17 for Ba 5p, Ge 4s and Ge 4p. A shell may have gaps between its marks, so its centre is a mean and needn't be a level. Weight in a distant band can pull a mark far out, and the centre too.", "Densities of states are of both spins, and are converged to about 5%, except beside narrow peaks and in dips. Those at the Fermi level are averaged over about 0.1 eV, so beside a steep edge they take in its tail.", "The rest of the states lies in shells that aren't named, such as most elements' outer s, or in no orbital, as between the atoms. Most metals' empty p shells aren't projected on, so their neighbours' counts and shares take in part of that weight.", "The empty d shell of Ba is projected on for the shares, and not for the counts.", "The d shell of Ba is wide enough to take in part of the neighbours' states, so its weight at the Fermi level can be too high.", "These states are calculated without spin–orbit coupling, which would split Au 5d and Ba 5p."], "values": {"filled_shells": {"Ba 5p": {"electrons_per_atom": 6.0, "centre_eV": -13.43, "lower_mark_eV": -13.6, "upper_mark_eV": -13.0}, "Au 5d": {"electrons_per_atom": 9.7, "centre_eV": -4.59, "lower_mark_eV": -5.4, "upper_mark_eV": -3.7}, "Ge 4s": {"electrons_per_atom": 1.7, "centre_eV": -7.96, "lower_mark_eV": -9.1, "upper_mark_eV": -2.6}, "Ge 4p": {"electrons_per_atom": 3.6, "centre_eV": -1.88, "lower_mark_eV": -5.3, "upper_mark_eV": -0.1}}, "states_at_the_fermi_level_per_eV_per_atom": 0.79, "mean_states_per_eV_per_atom_in_ranges_from_the_fermi_level": {"−1.5 to 0 eV": 0.68, "−0.3 to 0 eV": 1.08, "0 to 0.3 eV": 0.47, "0 to 1.5 eV": 0.41}, "shares_at_the_fermi_level_percent": {"Ge 4p": 58, "Ba 5d": 26, "Au 5d": 9, "Ge 4s": 1, "the rest": 7}, "states_at_the_fermi_level_per_eV_per_atom_of_its_element": {"Ba 5d": 0.6, "Au 5d": 0.21, "Ge 4s": 0.026, "Ge 4p": 1.36}}, "structure": {"cell": {"a": 4.47, "c": 4.897}, "sites": [["Ba", "1a", 0, 0, 0], ["Au", "1d", "1/3", "2/3", 0.5], ["Ge", "1f", "2/3", "1/3", 0.5]], "relaxed_in": "r²SCAN", "starting_structure": "a calculated one from the Alexandria database"}, "ground_state": {"method": "r²SCAN", "program": "our DFT code", "energy_above_hull_meV_per_atom": 37, "magnetic_order": "none"}, "notes_on_the_results": {"notes": ["Within 1.5 eV of the Fermi level the density of states, per eV and atom and averaged over about 0.1 eV, is highest (1.14) at −0.10 eV. It stays above half of that from −0.53 to +0.08 eV. Within 1.5 eV of the Fermi level it is lowest (0.18) at +0.70 eV."]}, "run_times": {"this_property": ["Our DFT code, r²SCAN single point with density of states, 2 runs (3 atoms, 567 k-points, 4,046-point k-mesh for the density of states): 30 to 33 s each on 4 vCPUs (Intel Xeon).", "Of these, the runs added for the analysis of the shells (methods run: r²SCAN) used 2.0 vCPU-minutes.", "Of these, the runs added for the analysis of the Fermi level (methods run: r²SCAN) used 2.2 vCPU-minutes.", "A calculation may also rest on runs that weren't added for it."]}}